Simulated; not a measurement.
{"formula": "TiRh", "space_group": "Cmmm", "property": "optical response and colour of a metal", "method": {"name": "r²SCAN", "program": "dft", "known_error": "In our tests on 21 metals, its reflectance near 633 nm missed the measured one by 4 percentage points in the median, but by 19 to 28 in copper, TiN and AuAl₂, and in an earlier test by 38 in VN."}, "notes": ["The spectrum is that of independent particles, without local fields or spin–orbit coupling. The free electrons' damping isn't calculated, but taken as 0.1 eV. The transitions between bands are smeared by 0.1 eV, and their lifetimes, which would smooth peaks and dips, are left out.", "A reflectance is a flat surface's at normal incidence, and the colour is that of its mirror reflection in daylight. They and ε are means over polarisations. The film is free-standing and has that mean ε, and the sunlight is AM1.5G. The sphere is far smaller than the wavelength, and a value for a range is a mean over photon energy. The dip is the lowest clear local minimum from 390 to 750 nm, and its place is only rough.", "The lowest plasmon is taken as the first energy at which ε₁ rises through zero with an ε₂ under 2, or under 5 if that zero is sharp. The strongest peak of energy loss can lie far higher. Over 8 eV ε₁ often grazes zero, so the plasmon can be many eV wide, and another zero could have counted. Its energy hasn't been tested against measurement."], "values": {"unscreened_plasma_energy_of_free_electrons_eV": 4.8, "least_unscreened_plasma_energy_over_polarisations_eV": 4.55, "polarisation_of_plasmon_and_onset": "none, as they are those of the mean ε", "lowest_plasmon_eV": 11.19, "interband_onset_eV": null, "reflectance_percent": {"450 nm": 49, "550 nm": 50, "633 nm": 57, "650 nm": 57}, "permittivity_at_633_nm": {"ε1": 0.93, "ε2": 25}, "dip_in_reflectance": {"wavelength_nm": 500, "reflectance_percent": 46}, "interband_ε2": {"0.5 eV": 32, "0.75 eV": 36, "1 eV": 38, "1.25 eV": 42, "1.5 eV": 30, "2 eV": 24, "3 eV": 21, "5 eV": 12}, "colour_CIELAB": {"L*": 77, "a*": 5, "b*": 3, "C*": 6}, "sunlight_absorbed_by_an_opaque_piece_percent": 42, "daylight_through_a_10_nm_film_percent": 23, "width_of_hyperbolic_range_eV": 0.0, "absorption_of_a_small_sphere_in_water_um2_per_um3": {"400 to 700 nm": 11, "700 to 1350 nm": 4.2}, "mean_interband_ε2_from_800_to_2500_nm": 36}, "structure": {"cell": {"a": 5.961, "b": 6.747, "c": 2.926}, "sites": [["Ti", "4g", 0.2332, 0, 0], ["Rh", "4j", 0, 0.2751, 0.5]], "relaxed_in": "r²SCAN", "starting_structure": "a calculated one from the Open Quantum Materials Database"}, "ground_state": {"method": "r²SCAN", "program": "dft", "energy_above_hull_meV_per_atom": 6, "magnetic_order": "none"}, "notes_on_the_results": {"notes": ["The free electrons' plasma energy is 4.80 eV (4.5 along a, 4.8 along b and 5.0 along c). The mean ε₁ first rises through zero at 0.77 eV, but with an ε₂ of 42 that is too damped to count as a plasmon. The lowest zero that is sharp, or has little loss, is the plasmon at 11.19 eV.", "Up to 8 eV, the mean ε₂ of the transitions between bands has local peaks of 42 at 1.2 eV and 24 at 3.7 eV. It is already over 1 at 0.3 eV, the lowest energy that is looked at, so no onset is given. A clear window, in which it stays under 1 just above the plasmon, is looked for only where the plasmon lies under 5 eV.", "At 633 nm, by axis, ε is 3.8 + 32i along a, −0.72 + 19i along b and −0.31 + 25i along c. Depending on the polarisation, it reflects 59% along a, 53% along b and 58% along c, a contrast of 6 points.", "The absorption of a small sphere of it in water has no strong, clear peak between 0.5 and 5 eV, but rises to 38 μm² per μm³ by 5 eV. The sphere's plasmon needs ε₁ near −3.5 and a small ε₂.", "From 1.24 eV to 2.03 eV, ε₁ is negative for one polarisation and positive for another, and that is the widest of several such stretches. But to count as hyperbolic it has to be larger in size than ε₂ in both, and no such range is 0.05 eV wide. Within that stretch it comes nearest at 1.55 eV, where ε is 3.8 + 28i along a, −3.7 + 27i along b and −4.2 + 32i along c.", "The remaining notes are on the crystal's structure and ground state.", "The crystal lies 6 meV per atom above another structure of this formula, one built by analogy with a form of ZrRh, in space group Cmcm."]}, "run_times": {"this_property": ["r²SCAN single point with independent-particle optics (4 atoms, 1,024 k-points, 70 bands, k·p interpolation between the k-points): 60 s on 4 vCPUs (AMD EPYC)."]}}